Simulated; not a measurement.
{"formula": "Ca2Pd3Bi5", "space_group": "Cmc2_1", "property": "Bader charges", "method": {"name": "r²SCAN+rVV10, with Bader's analysis of the density", "program": "our DFT code", "known_error": "In our tests on over 100 crystals, our DFT code's and VASP's mean charges of an element differed by 0.01 e in the median, and by about 0.3 e at most, in perchlorates, where our DFT code's match a calculation with all the electrons."}, "notes": ["Sites are numbered by element in the order of the structure's list, and are given only where an element's atoms differ by 0.05 e or more.", "A Bader charge is not an oxidation state: in a salt it's usually smaller, and in an alloy it also counts how the atoms share the space.", "Our own script averages the atoms' charges, and gives any maximum of the density on a bond between two like atoms of a non-metal or metalloid to those atoms.", "Electrons between the atoms, as in an electride, count as an atom's unless the density has a maximum there.", "The values leave out spin–orbit coupling."], "values": {"mean_charges_e": {"Ca": 1.4, "Pd": -0.72, "Bi": -0.12}, "charges_of_unlike_sites_e": {"Pd1": -0.76, "Pd2": -0.59, "Pd3": -0.82, "Bi1": -0.24, "Bi2": 0.0, "Bi3": -0.1, "Bi4": 0.02, "Bi5": -0.31}, "mean_basin_volumes_Å3": {"Ca": 14.9, "Pd": 23.1, "Bi": 29.8}}, "structure": {"cell": {"a": 4.597, "b": 27.573, "c": 7.838}, "sites": [["Ca", "4a", 0, 0.0234, 0], ["Ca", "4a", 0, 0.33, 0.0336], ["Pd", "4a", 0, 0.1051, 0.7424], ["Pd", "4a", 0, 0.2709, 0.5335], ["Pd", "4a", 0, 0.451, 0.7848], ["Bi", "4a", 0, 0.0972, 0.3714], ["Bi", "4a", 0, 0.2047, 0.8193], ["Bi", "4a", 0, 0.2097, 0.2431], ["Bi", "4a", 0, 0.3814, 0.4996], ["Bi", "4a", 0, 0.4538, 0.1714]], "relaxed_in": "r²SCAN+rVV10", "starting_structure": "a calculated one from the Alexandria database"}, "ground_state": {"method": "r²SCAN+rVV10", "program": "our DFT code", "energy_above_hull_meV_per_atom": 49, "magnetic_order": "none"}, "run_times": {"this_property": ["Our DFT code, r²SCAN+rVV10 single point with Bader charges (20 atoms, 288 k-points): 1.8 min on 16 vCPUs (Intel Xeon)."]}}